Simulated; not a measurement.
{"formula": "InGa2Sn4", "space_group": "Cmmm", "property": "Bader charges", "method": {"name": "r²SCAN, with Bader's analysis of the density", "program": "our DFT code", "known_error": "In our tests on over 100 crystals, our DFT code's and VASP's mean charges of an element differed by 0.01 e in the median, and by about 0.3 e at most, in perchlorates, where our DFT code's match a calculation with all the electrons."}, "notes": ["Sites are numbered by element in the order of the structure's list, and are given only where an element's atoms differ by 0.05 e or more.", "A Bader charge is not an oxidation state: in a salt it's usually smaller, and in an alloy it also counts how the atoms share the space.", "Our own script averages the atoms' charges, and gives any maximum of the density on a bond between two like atoms of a non-metal or metalloid to those atoms.", "Electrons between the atoms, as in an electride, count as an atom's unless the density has a maximum there.", "The values leave out spin–orbit coupling.", "The remaining notes are on the crystal's structure and ground state.", "r²SCAN puts grey tin, the reference for Sn, about 0.1 eV per atom too far below white tin, the metal (against the real difference in Mehl et al., arXiv:2010.07168). So a metal's formation energy can be about 0.1 eV too high for each Sn atom, as our fit to measured intermetallics also finds, with a wide scatter. That changes its energy above the hull only where elemental Sn is a competing phase."], "values": {"mean_charges_e": {"In": 0.2, "Ga": -0.07, "Sn": -0.02}, "charges_of_unlike_sites_e": {"Sn1": -0.07, "Sn2": 0.04}, "mean_basin_volumes_Å3": {"In": 27.1, "Ga": 20.3, "Sn": 27.5}}, "structure": {"cell": {"a": 5.59, "b": 11.69, "c": 5.438}, "sites": [["In", "2a", 0, 0, 0], ["Ga", "4j", 0, 0.391, 0.5], ["Sn", "4i", 0, 0.3086, 0], ["Sn", "4j", 0, 0.1401, 0.5]], "relaxed_in": "r²SCAN", "starting_structure": "a calculated one from the Alexandria database"}, "ground_state": {"method": "r²SCAN", "program": "our DFT code", "energy_above_hull_meV_per_atom": 165, "magnetic_order": "none"}, "run_times": {"this_property": ["Our DFT code, r²SCAN single point with Bader charges (7 atoms, 504 k-points): 14 s on 4 vCPUs (AMD EPYC)."]}}